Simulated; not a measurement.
{"formula": "Pb4RhSb3O13", "space_group": "R3m", "property": "refractive index and optical absorption", "method": {"name": "r²SCAN by independent particles, moved to HSE06's gap, without excitons, local fields, phonons or spin–orbit coupling", "program": "dft"}, "notes": ["The onsets share the error of HSE06's gap. In our tests on 13 compounds of Ru, Rh or Os without moments, to which it gave under 2.3 eV, HSE06's gap was always wider than the measured one, by 0.35 eV on average.", "The remaining notes are on the crystal's structure and ground state.", "The ground state's two gaps alone don't show whether spin–orbit coupling has inverted the bands.", "With spin–orbit coupling a gap in r²SCAN is usually too narrow, unless the bands are inverted, so it needn't be nearer the real one than the gap without."], "caution": "Some of these results are doubtful; see the notes after them.", "values": {"refractive_index_at_long_wavelengths": 2.31, "electronic_permittivity": 5.35, "refractive_index_at_589_nm": 2.43, "refractive_index_at_589_nm_by_polarisation": {"across c": 2.42, "along c": 2.46}, "birefringence_at_long_wavelengths": 0.024, "birefringence_at_589_nm": 0.039, "abbe_number": null, "onset_of_direct_absorption_at_1_per_μm_eV": 2.74, "onset_above_band_gap_eV": 1.36, "onset_of_direct_absorption_at_10_per_μm_eV": 3.8, "direct_absorption_at_589_nm_per_μm": 0.42, "efficiency_of_an_ideal_solar_cell_0.5_μm_thick_by_direct_absorption_percent": 12.4}, "structure": {"cell": {"a": 7.477, "c": 18.004}, "sites": [["Pb", "3a", 0, 0, 0], ["Pb", "9b", 0.1645, 0.8355, 0.8365], ["Rh", "3a", 0, 0, 0.5015], ["Sb", "9b", 0.1662, 0.8338, 0.3354], ["O", "3a", 0, 0, 0.1257], ["O", "9b", 0.1312, 0.8688, 0.691], ["O", "9b", 0.1342, 0.8658, 0.4418], ["O", "9b", 0.1964, 0.8036, 0.2281], ["O", "9b", 0.2033, 0.7967, 0.9807]], "relaxed_in": "r²SCAN", "starting_structure": "a calculated one from the Materials Project"}, "ground_state": {"method": "r²SCAN", "program": "dft", "energy_above_hull_meV_per_atom": 0, "magnetic_order": "none"}, "notes_on_the_results": {"notes": ["The shift to HSE06's gap, of 1.00 eV, is probably set by d or f levels. It would then be false for the other transitions, and this spectrum far from the real one.", "Every transition is moved up by 1.00 eV, which makes the least direct gap 1.39 eV, as in HSE06. That is also its band gap, to within 0.02 eV.", "The transition across r²SCAN's least direct gap, at Γ, is weak: its Kane energy 2|p|²/m is 0.03 eV, as a mean over polarisations (0.05 across c and 0.00 along c). That is summed over the 2 transitions within about 0.03 eV of the lowest. The first transition at that point whose mean Kane energy is 1 eV or more lies 2.39 eV higher.", "Direct absorption that is under 1 per μm, but can still matter in a thick piece, begins at the least direct gap of 1.39 eV.", "Some polarisation reaches 1 per μm at 2.69 eV, and at 2.79 eV all of them do, a spread of 0.10 eV. By axis, it is first reached at 2.69 eV across c and 2.79 eV along c.", "Up to 8 eV, the mean ε₂, smoothed by 0.1 eV, has a peak of 6.6 at 6.1 eV.", "Light of 589 nm lies above the direct gap, so the index there is the real part of a complex one, which we haven't tested and which can change fast with the wavelength. The mean index rises by 0.1189 from 656 to 486 nm, for an Abbe number of 12.0, which doesn't count, since the crystal absorbs at or near those wavelengths.", "Sunlight (AM1.5G) offers 33.7 mA/cm² above the band gap of 1.38 eV, of which a film 500 nm thick on a mirror, with no reflection at its front, absorbs 12.7. With only the radiative loss of a perfect absorber with that gap, a film's efficiency would be 12.4%. That is as uncertain as the absorption near the edge.", "The shift exceeds the gap that it corrects, so the strength of the absorption near the edge is uncertain. If p, d or f levels of Pb and Sb form a band edge, spin–orbit coupling mixes them, which can brighten a weak or forbidden transition, though not one that parity forbids, and can shrink the spread between polarisations.", "Spin–orbit coupling, which is left out, narrows the least direct gap by 0.16 eV, and may move the onsets by as much. The absorption at 589 nm could then be much stronger.", "The remaining notes are on the crystal's structure and ground state.", "In r²SCAN, a gap as narrow as this crystal's is often half the real one, or less."], "on_the_method": {"known_error": "In our test on pyrite, in which so large a shift was set by d levels, this method put the edge of absorption over 1 eV too high."}}, "run_times": {"this_property": ["HSE06 single point (21 atoms, 4×4×4 k-mesh): 57 s on 16 vCPUs (Intel Xeon).", "r²SCAN single point with independent-particle optics (21 atoms, 5×5×5 k-mesh, 166 bands, k·p interpolation between the k-points): 97 s on 4 vCPUs (Intel Xeon).", "r²SCAN single point with independent-particle optics (21 atoms, 5×5×5 k-mesh, 1 k-point for the optics, 30 empty bands): 50 s on 4 vCPUs (Intel Xeon).", "Together these used 25 vCPU-minutes."]}}